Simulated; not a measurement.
{"formula": "Zn2Sn2AsP3", "space_group": "C2", "property": "point defect", "of": {"defect": "Ni on Sn's site"}, "method": {"name": "r²SCAN supercell at one k-point, searched from several starting structures in PBEsol, corrected for its size, and set against HSE06's band edges", "program": "VASP 6.6.1, with our DFT code for the band edges and the permittivity, and pydefect 0.10.1 for the correction", "known_error": "Twenty-nine levels of Ti to Cu, nearly all in tetrahedral semiconductors, were 0.2 eV from measured ones on average, but both in gaps of over 3.5 eV were 0.8 too high; formation energies were 0.5 eV off for Schottky and Frenkel pairs, nearly all in halides, and a like calculation of neutral oxygen vacancies was 0.8 eV off."}, "notes": ["Charges from +2 to −4 were calculated, in a supercell of 48 atoms whose images lie 10.7 Å apart. There, at one mean-value k-point, away from Γ, VASP relaxed 30 defect structures with PBEsol, and then, with r²SCAN, the best at each charge that the defect held. A relaxation stops, often at its first step in the second functional, once it is predicted to gain under 4 meV more in the first or 8 meV in the second, and that gain is counted. One that runs out of steps may have up to 50 meV left. The size correction (after Kumagai and Oba) uses a static permittivity of 13.2 to 13.7 by axis.", "Where Ni has a partly filled d or f shell, its levels are less sure, since r²SCAN misplaces such a shell."], "caution": "Some of these results are doubtful; see the notes after them.", "structure": {"cell": {"a": 12.781, "b": 5.695, "c": 5.71, "beta": 116.55}, "sites": [["Zn", "4c", 0.1293, 0, 0.8695], ["Sn", "4c", 0.1256, 0.512, 0.379], ["As", "2a", 0, 0.229, 0], ["P", "2b", 0, 0.7797, 0.5], ["P", "4c", 0.2501, 0.2582, 0.7693]], "relaxed_in": "r²SCAN", "starting_structure": "a calculated one from the Open Quantum Materials Database"}, "values": {"host_band_gap_eV": 1.39, "stable_charges": [0, -1, -2], "further_charges_may_be_stable": true, "transition_levels": [{"charges": "0/-1", "above_valence_band_eV": null, "below_conduction_band_eV": null}, {"charges": "-1/-2", "above_valence_band_eV": 0.98, "below_conduction_band_eV": 0.42}], "formation_energy_with_fermi_level_at_valence_band_top_eV": {"+2": 2.26, "0": null, "-1": 2.34, "-2": 3.32, "-3": 5.04}, "formation_energy_with_fermi_level_in_mid_gap_eV": 1.64, "growth_for_these_energies": {"favours_the_defect": "most", "chemical_potentials_from_elements_at_0_K_eV": {"Ni": -0.59, "Sn": -0.1}, "in_equilibrium_with": ["solid ZnSnP₂ from the Materials Project", "solid Ni₅P₄ from the Materials Project", "solid ZnP₂ from the Materials Project", "solid Zn₃P₂ from the Materials Project"]}, "unpaired_electrons": {"0": 0, "-1": 3, "-2": 2}, "capture_of_a_carrier": {"charge_before": -2, "captures": "hole", "zero_phonon_line_eV": 0.98, "relaxation_energy_eV": 0.14, "mean_phonon_energy_meV": 24, "huang_rhys_factor": 5.9, "classical_barrier_to_nonradiative_capture_eV": 1.21, "emission_peak_if_radiative_eV": 0.83, "emission_width_at_300_K_eV": 0.21}}, "ground_state": {"method": "r²SCAN", "program": "our DFT code", "energy_above_hull_meV_per_atom": 3, "magnetic_order": "none"}, "notes_on_the_results": {"notes": ["Aligned by the mean electrostatic potential, HSE06's valence-band top lies 0.24 eV below r²SCAN's, and its conduction-band bottom 0.16 eV above r²SCAN's, whose gap is 0.99 eV with the supercell's settings. These values leave out spin–orbit coupling, which narrows the ground state's gap by 0.04 eV. Unless it is said below, a deep level stays put while those edges move, so its depth changes by that edge's shift.", "It isn't clear whether one of its orbitals shifts with a band edge from r²SCAN to HSE06, which leaves its donor level and its acceptor level unsettled.", "At a charge of −2, with two unpaired electrons and 68% of the atoms' spin on one Ni, it has 3 P at 2.25 to 2.28 Å and 1 As at 2.42 Å, where Sn had 3 P at 2.53 Å and 1 As at 2.60 Å. At a charge of −1, with three unpaired electrons and 54% of the atoms' spin on one Ni, it has 3 P at 2.25 Å and 1 As at 2.37 Å, where Sn had 3 P at 2.53 Å and 1 As at 2.60 Å. At a charge of 0, it has 3 P at 2.17 to 2.22 Å and 1 As at 2.35 Å, where Sn had 3 P at 2.53 Å and 1 As at 2.60 Å.", "These energies put the crystal 3 meV per atom above its competing phases of other formulas, which is within the functional's error, so it is taken as level with them, which narrows the chemical potentials' range or fixes them.", "At a charge of −2 the defect can capture a hole from the valence-band top, which frees 0.98 eV. The atoms then move, by 2.6 amu^½ Å in mass-weighted distance, and give 0.14 eV to phonons, so the emission peaks at 0.83 eV. Of that relaxation, 0.02 eV is the correction for the cell's size, mostly for the ions' polarisation beyond it. The motion and its forces are only those within the cell. By the forces that set off that motion, the phonons' mean energy is 24 meV, and so the Huang–Rhys factor is 5.9. That makes the band 0.14 eV wide at half its height in the cold, and 0.21 eV at 300 K. The two states' parabolas cross 1.2 eV up, which is the classical barrier to capture without light. Any error in HSE06's gap passes into these energies. Stiff modes rule the phonons' mean energy, so the Huang–Rhys factor is a lower bound. This isn't the light of a transition within Ni's own d or f shells, which wasn't calculated. In our tests in GaN, this method's emission peaks were 0.15 to 0.9 eV too low.", "These further numbers aren't settled. A state at a charge of +1 isn't counted, since a carrier is too loosely held for this method to be trusted on its energy. If it is counted, then by r²SCAN's own states, at +2, +1, 0, −1, −2, −3 and −4, (+1/0) lies 0.04 eV above the valence-band top. A carrier in a wide orbital is counted from its band edge there, and moves with it from r²SCAN to HSE06. The energy of so spread a hole depends on the cell. At its one k-point, the perfect crystal's highest filled level lies 0.16 eV below the valence-band top.", "These numbers aren't settled, and are only for information. With the Fermi level at the valence-band top, the formation energy came out at 1.87 eV at a charge of 0. Counted from the valence-band top, the runs put the level (0/−1) at 0.47 eV.", "With the Fermi level at the valence-band top, the formation energy is 7.24 eV at a charge of −4. By these runs that charge is never stable, and in a larger cell the defect may not keep it.", "At a charge of +2, where it isn't stable, the last carriers may be the band's own, which only so small a cell holds near the defect. The size correction reaches 1.7 eV, so the energy at a charge of −3 is less sure. Only the nearest neighbours are listed, so longer bonds may be left out.", "The remaining notes are on the crystal's structure and ground state.", "At its size, the gap in r²SCAN is typically 20 to 40% too narrow, by our tests, and can be under half the real one."]}, "run_times": {"this_property": ["Our DFT code, r²SCAN single point (8 atoms, 48 k-points): 13 s on 4 vCPUs (Intel Xeon Platinum 8488C).", "Our DFT code, HSE06 single point with band energies (8 atoms, 75 k-points, bands at 3 k-points): 86 s on 16 vCPUs (Intel Xeon).", "Our DFT code, r²SCAN single point with band energies (8 atoms, 5×5×5 k-mesh, bands at 4 k-points): 14 s on 4 vCPUs (Intel Xeon).", "Our DFT code, r²SCAN DFPT Γ-point phonons, permittivity and Born charges with their ground state (8 atoms, 128 k-points, 9×9×9 k-mesh for the density and further k-points of its own for the field's response): 2.2 min on 16 vCPUs (AMD EPYC).", "pydefect, finite-size charge corrections, 33 runs: 1 to 3 s each on 4 vCPUs (AMD EPYC), summing to 73 s.", "Its runs, timed or not, include those on the perfect crystal, and any on an element, but not those behind its hull of competing phases."]}}